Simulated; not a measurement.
{"formula": "Cs2SnI6", "space_group": "Fm-3m", "property": "the optical frequencies, with the atoms that move in each", "method": {"name": "lattice dynamics at Γ, starting from the crystal as relaxed in optB86b-vdW", "program": "VASP 6.6.1", "run_in": "optB86b-vdW", "as_run": ["VASP calculated the vibrations at Γ from displacements in optB86b-vdW, for the relaxed crystal."], "in_general": "The harmonic frequencies at the zone centre of the primitive cell are calculated in the ground state's own method and magnetic order, for a metal or an insulator. They leave out the longitudinal shift, anharmonicity and the rest of the zone, so they can't show that a crystal is stable. Against 15 or more crystals' measurements, r²SCAN's and HSE06's highest frequency was typically 2 or 3% off, more if soft. Our DFT code gives the force constants, or VASP the forces on displaced atoms, from which our own scripts take them. The scripts impose the crystal's symmetry and the acoustic sum rule, and find the modes."}, "notes": ["VASP calculated the vibrations at Γ from displacements in optB86b-vdW, for the relaxed crystal."], "caution": "Some of these results are doubtful; see the notes after them.", "structure": {"cell": {"a": 11.599}, "sites": [["Cs", "8c", 0.25, 0.25, 0.25], ["Sn", "4a", 0, 0, 0], ["I", "24e", 0.2497, 0, 0]], "relaxed_in": "optB86b-vdW", "starting_structure": "a measured one from the Crystallography Open Database"}, "values": {"lowest_optical_vibration_at_Γ_in_cm⁻¹": 9, "highest_vibration_at_Γ_without_the_longitudinal_shift_in_cm⁻¹": 154}, "notes_on_the_results": {"notes": ["Optical vibrations at Γ in cm⁻¹, each with the element that has the largest share of its kinetic energy: 9 (×3, 100% I), 38 (×3, 92% Cs), 44 (×3, 74% Cs), 49 (×3, 100% I), 72 (×3, 92% I), 77 (×3, 84% I), 90 (×2, 100% I), 118 (100% I), 154 (×3, 70% Sn).", "The lowest frequency is too near zero to tell whether the crystal would distort, since for such a vibration a real one under 20 cm⁻¹ can't be told from an imaginary one.", "Each element's frequency in cm⁻¹, if one of its atoms moved in every primitive cell, all in step, with the other atoms held, as a root mean square over sites and directions: Cs 41, Sn 133 and I 71. The root mean square of all the frequencies at Γ, with the three acoustic ones as zero, is 75 cm⁻¹."], "on_the_method": {"caveats": ["The lowest frequency is too near zero to tell whether the crystal would distort, since for such a vibration a real one under 20 cm⁻¹ can't be told from an imaginary one."]}}, "run_times": {"this_calculation": ["VASP, optB86b-vdW forces in one displaced cell for Γ phonons, 5 runs (9 atoms, 6×6×6 k-mesh): 3.3 to 6.0 min each on 16 vCPUs, summing to 21 min."]}}